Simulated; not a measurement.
{"film": "amorphous In–Zn oxide (In:Zn = 1:3)", "defect": "an oxygen vacancy", "method": "Plane-wave PAW DFT in VASP 6.6.1, with the potentials In_d, Ga_d_GW, Zn, O and H, at 450 eV, in a periodic amorphous cell of about 72 metal atoms, made self-consistent at the one k-point (¼, ¼, ¼). Each run begins with a rough one in PBEsol, which in a charged cell gives a BRMIX warning, as it starts from neutral atoms. Every run is a single point at a structure that r²SCAN relaxed in our DFT code, in a cell that a learned potential had quenched. A defect's structure is a minimum from a search about one site. It needn't be the lowest there, nor its charge the stable one. The cell has one defect for about 100 O, and a uniform background cancels any charge. Its O are matched to the perfect film's by the least movement, which also names any vacant site, and a distance from the defect is from the nearest of that site and its H. r²SCAN and LAK are meta-GGAs, and HSE06 is a screened hybrid. A hyperfine coupling, as ESR or ENDOR sees it, is between the cell's one unpaired electron and a nucleus, with the atoms at rest, scalar relativity and no spin–orbit coupling. It has an isotropic (Fermi contact) part and a dipolar one, and its principal values include both. The core's polarisation is included for O, and left out for the metals. The nuclear g-factors are 5.586 for ¹H, −0.758 for ¹⁷O, 1.231 for ¹¹⁵In, 1.344 for ⁶⁹Ga and 0.350 for ⁶⁷Zn, from PySCF's table. An atom's spin is that within its own sphere, so the atoms' spins add up to less than one, and H's small sphere holds only about 37% of a neutral H atom's. The spread is the share of the atoms over which the spin lies, by the participation ratio of their spins' sizes. The pattern's standard deviation is that in field of all the ESR lines together, resolved splittings included, from the couplings of all the cell's In, Ga and H, taken as those isotopes, over all directions, at a g of 2 and in a much greater field. It isn't one line's width, and where one nucleus gives most of it, ESR may see separate lines. In, Ga and Zn count as bonded to O within 2.65, 2.35 and 2.5 Å, and to H within 2.45, 2.2 and 2.25, and H to O within 1.3.", "film's_making": "The film is modelled by 7 cubic, periodic and stoichiometric cells of 153 atoms, with no surface and no hydrogen of their own. A learned potential cooled each from a melt, at 30 K/ps from 1,900 to 700 K, at no pressure. Most compositions were cooled more slowly, but those like this one then tend to crystallise. 3 more of this film's cells were dropped for beginning to crystallise. r²SCAN relaxed the cells to zero pressure, though a cube keeps a shear stress of about 1 GPa, and aged them: it put a vacancy (neutral, and +2) or a proton at each O, or a hydride beside each metal atom, relaxed, undid that and relaxed again, and kept any form that was over 0.04 eV lower with no O–O or metal–metal bond. A wider search can still find lower ones. A sputtered or ALD film isn't made so, and its structure may differ.", "known_errors": "Such a form is almost never the stable one, and many sites have none. Of about 2,100, 99% lay over the mean of the two neighbouring charges in HSE06, and a neutral H atom by 1.7 to 3.2 eV. In eight small radicals in r²SCAN, each element's largest principal values were on average within 3% of those of PySCF with all electrons. In another, whose spin lies in a p orbital of O, r²SCAN's isotropic part there was 50% too large, and HSE06's 4%. At a Zn with spin in its d shell, the core's term that is left out can exceed the isotropic coupling. In six defects' cells in r²SCAN, four k-points moved the largest isotropic coupling by at most 3%, though in three the gap closed, so a larger cell, which wasn't tried, might not hold the electron so. LAK's and HSE06's values are at r²SCAN's structure, and would differ at their own. No second code has repeated a film.", "lab_check": "Against the largest principal values at ten nuclei, of interstitial Zn in ZnSe, H in CaF₂, muonium in MgO and the radicals ZnH, GaO and InO, HSE06's median miss was 5%, with eight within 30%, which passes our bars of 15% and three quarters. r²SCAN's was 5%, and LAK's 6%. But the only Ga and In among them, in GaO and InO, were 46 and 68% too small in HSE06, 30 and 44% in r²SCAN, and 10 and 12% in LAK. We found no measured coupling of a vacancy, or in a film.", "series": "Hyperfine couplings: oxygen vacancies in amorphous In–Zn oxide (In:Zn = 1:3)", "cell": {"name": "cell 4, site 144", "atoms_with_no_defect": "In18 Zn54 O81", "side_Å": 12.36, "film's_density_g/cm³": 6.03}, "charge": "+1", "metals_about_the_vacant_site_in_the_perfect_film": "Zn4", "atoms_within_4_Å_of_the_defect_or_described_below,_by_their_numbers_in_this_cell,_xyz_in_Å": "the vacant site: 0.00 0.00 0.00; Zn 32: -1.05 -1.08 -0.84; Zn 60: 0.66 -1.45 1.21; Zn 25: 1.33 0.81 -1.76; Zn 28: -0.42 0.85 2.31; O 82: 1.61 0.04 2.07; O 108: 2.15 1.83 -0.36; O 92: -0.33 -2.72 -1.40; O 116: -1.90 -0.21 -2.46; O 138: -2.36 0.96 1.86; O 88: -2.87 -1.57 -0.32; O 99: 2.06 -0.83 -2.47; Zn 43: 1.59 -2.53 -1.55; O 149: 1.81 -2.85 0.51; O 150: 0.14 1.83 -2.91; O 119: -2.15 2.70 -0.62; Zn 58: -3.47 0.08 0.49; O 126: 0.36 2.60 2.40; O 109: -0.30 -2.70 2.38; Zn 59: -2.82 1.42 -1.92; In 9: 2.40 2.12 1.87; In 14: 2.99 -0.45 3.60; Zn 56: -1.25 -3.61 -2.74", "electrons": "one more than O²⁻, OH⁻, H⁻ and H₂ need", "spin's_spread": {"r²SCAN": 0.078, "LAK": 0.073, "HSE06": 0.065}, "atom_with_the_most_spin_in_its_sphere": {"r²SCAN": "Zn 32", "LAK": "Zn 32", "HSE06": "Zn 32"}, "nuclei,_which_are_any_H_and_the_atoms_with_the_most_spin_or_contact_density": [{"nucleus": "⁶⁷Zn of atom 32", "neighbours": "O at 1.88, 1.95 and 2.03 Å; nearest metal Zn at 2.69 Å", "from_the_defect_Å": 1.72, "in_the_perfect_film": "O at 1.89, 1.90, 1.94 and 2.05 Å; nearest metal In at 2.93 Å", "moved_from_there_Å": 0.18, "spin_in_s,_p_and_d": {"r²SCAN": "0.051 0.060 0.003", "LAK": "0.055 0.064 0.000", "HSE06": "0.055 0.061 0.003"}, "isotropic_coupling_MHz": {"r²SCAN": 228, "LAK": 237, "HSE06": 236}, "principal_values_MHz": {"r²SCAN": [216, 220, 248], "LAK": [225, 228, 259], "HSE06": [224, 227, 257]}}, {"nucleus": "⁶⁷Zn of atom 60", "neighbours": "O at 1.94, 1.96 and 1.97 Å; nearest metal Zn at 2.69 Å", "from_the_defect_Å": 2.0, "in_the_perfect_film": "O at 1.94, 1.99, 2.01 and 2.02 Å; nearest metal Zn at 2.98 Å", "moved_from_there_Å": 0.27, "spin_in_s,_p_and_d": {"r²SCAN": "0.036 0.043 0.010", "LAK": "0.038 0.046 0.008", "HSE06": "0.041 0.046 0.008"}, "isotropic_coupling_MHz": {"r²SCAN": 162, "LAK": 161, "HSE06": 177}, "principal_values_MHz": {"r²SCAN": [152, 156, 179], "LAK": [150, 153, 179], "HSE06": [166, 169, 194]}}, {"nucleus": "¹⁷O of atom 92", "neighbours_(and_how_many_O_each_metal_has)": "Zn at 1.86 Å (4 O), Zn at 1.88 Å (3 O), Zn at 1.94 Å (4 O)", "from_the_defect_Å": 3.07, "in_the_perfect_film": "Zn at 1.85 Å (4 O), Zn at 1.89 Å (4 O), Zn at 1.94 Å (4 O)", "moved_from_there_Å": 0.19, "spin_in_s,_p_and_d": {"r²SCAN": "0.005 0.058 0.000", "LAK": "0.005 0.057 0.000", "HSE06": "0.006 0.055 0.000"}, "isotropic_coupling_MHz": {"r²SCAN": -44.5, "LAK": -46.9, "HSE06": -45.2}, "principal_values_MHz": {"r²SCAN": [-33.1, -33.5, -67.0], "LAK": [-36.4, -36.7, -67.7], "HSE06": [-33.8, -34.4, -67.3]}}, {"nucleus": "¹⁷O of atom 82", "neighbours_(and_how_many_O_each_metal_has)": "Zn at 1.96 Å (3 O), In at 2.12 Å (5 O), Zn at 2.20 Å (4 O), In at 2.24 Å (6 O)", "from_the_defect_Å": 2.62, "in_the_perfect_film": "Zn at 1.94 Å (4 O), In at 2.03 Å (5 O), In at 2.14 Å (6 O)", "moved_from_there_Å": 0.71, "spin_in_s,_p_and_d": {"r²SCAN": "0.006 0.033 0.000", "LAK": "0.006 0.036 0.000", "HSE06": "0.007 0.031 0.000"}, "isotropic_coupling_MHz": {"r²SCAN": -54.2, "LAK": -54.0, "HSE06": -57.9}, "principal_values_MHz": {"r²SCAN": [-47.6, -47.8, -67.3], "LAK": [-47.5, -47.7, -66.9], "HSE06": [-51.1, -51.7, -70.9]}}, {"nucleus": "⁶⁷Zn of atom 56", "neighbours": "O at 1.86, 1.91, 2.05 and 2.06 Å; nearest metal Zn at 2.71 Å", "from_the_defect_Å": 4.7, "in_the_perfect_film": "O at 1.85, 1.89, 2.06 and 2.06 Å; nearest metal Zn at 2.68 Å", "moved_from_there_Å": 0.06, "spin_in_s,_p_and_d": {"r²SCAN": "0.004 0.004 0.002", "LAK": "0.004 0.004 0.002", "HSE06": "0.004 0.004 0.001"}, "isotropic_coupling_MHz": {"r²SCAN": 19.6, "LAK": 18.8, "HSE06": 17.8}, "principal_values_MHz": {"r²SCAN": [18.5, 18.8, 21.6], "LAK": [17.7, 18.0, 20.6], "HSE06": [16.9, 17.1, 19.5]}}, {"nucleus": "¹¹⁵In of atom 14", "neighbours": "O at 2.05, 2.07, 2.12, 2.28 and 2.29 Å; nearest metal Zn at 3.07 Å", "from_the_defect_Å": 4.7, "in_the_perfect_film": "O at 2.03, 2.04, 2.06, 2.28 and 2.35 Å; nearest metal Zn at 3.07 Å", "moved_from_there_Å": 0.15, "spin_in_s,_p_and_d": {"r²SCAN": "0.005 0.003 0.001", "LAK": "0.004 0.004 0.001", "HSE06": "0.005 0.004 0.001"}, "isotropic_coupling_MHz": {"r²SCAN": 142, "LAK": 122, "HSE06": 136}, "principal_values_MHz": {"r²SCAN": [138, 139, 151], "LAK": [117, 118, 130], "HSE06": [131, 132, 145]}}], "ESR_pattern's_standard_deviation_mT": {"whole": {"r²SCAN": 18.1, "LAK": 14.9, "HSE06": 17.0}, "without_the_nucleus_that_adds_most": {"r²SCAN": 10.7, "LAK": 8.1, "HSE06": 9.8}}, "run_times": ["r²SCAN single point with spin, and hyperfine couplings, in VASP (152 atoms): 2,975 s on 16 vCPUs (AMD EPYC).", "LAK single point with spin, and hyperfine couplings, in VASP (152 atoms): 1,981 s on 16 vCPUs (AMD EPYC).", "HSE06 single point with spin, and hyperfine couplings, in VASP (152 atoms): 3,868 s on 32 vCPUs (AMD EPYC)."]}